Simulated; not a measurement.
{"material": "amorphous SiO₂/largely crystalline HfO₂ with an oxide layer of 75% Na and 25% Mo", "family": "dipole layers between amorphous silica and largely crystalline hafnia", "design": {"dopant": "Na", "codopant": "Mo", "share": 25}, "added_cations_1e14_per_cm2": {"Mo": 1.81, "Na": 5.44}, "method": "Learned potentials made this structure. NEP89 quenched the two films, and PET-MAD relaxed them, and then, with every mass set to 25 u, melted the middle of the stack at 5000 K, held it at 3200 K for 4.5 ps, cooled it to 1400 K in 9 ps and then to 100 K, and relaxed it. r²SCAN at 500 eV (PAW, Γ point, dipole correction) then relaxed it for up to 12 steps, towards 0.12 eV/Å. Atoms tagged 0 stayed where the potentials put them, and those tagged 2 moved as one body. The undoped stacks' and crystalline oxides' values were calculated beforehand in the DFT code, with the same PAW files. A threshold shift is the vacuum step of a blank, which is the same stack with a layer of HfO₂, less this stack's.", "check_against_measurements": "This method missed its check: for six elements, differences between mean shifts were 0.32 V off, where 0.25 was allowed and predicting no change gives 0.44. That supports a large change's direction, and not its size. The other quantities are unchecked. No measured shift was compared for Mo. No measured shift was compared for Na.", "limits": "There is no silicon channel, gate metal or fixed charge, and the layer was put at the interface by hand. The potentials have no explicit long-range electrostatics. PET-MAD's energies favour large dipoles more than r²SCAN's do, so it probably exaggerates differences between layers. The slab's free faces can set its gap. The melt's height is fixed by an assumed volume for each oxide, which the added thickness mostly repeats.", "note": "This is one small glass. Its step scatters from glass to glass by 0.6 to 1.2 V, depending on the layer, so only the mean of many is a prediction. A state's shares are as the DFT code divides it among the atoms, and another division would give other shares.", "zero_of_the_shifts": "The blank only adds HfO₂ to HfO₂, which should shift nothing, yet its vacuum step lies 0.26 ± 0.05 V from that of the stack with no layer, for an unknown cause. So the zero of these shifts is unsure by about that much, and those from the blank were mostly more negative than the measured ones.", "threshold_shift_of_all_cells_V": {"mean": -1.388, "standard_error": 0.07, "cells": 127, "mean_from_the_stack_with_no_layer": -1.122}, "r2SCAN": {"vacuum_step_hafnia_less_silica_eV": -0.716, "slab_gap_eV": 2.604, "highest_filled_state_shares": {"Si": 0.05, "O": 0.94, "Hf": 0.0, "Na": 0.01, "Mo": 0.0}, "lowest_empty_state_shares": {"Si": 0.01, "O": 0.36, "Hf": 0.03, "Na": 0.0, "Mo": 0.59}, "threshold_shift_V": -0.136, "largest_force_left_eV_per_angstrom": 0.168, "dopants": {"Mo": {"effective_coordination_number": 4.24, "oxygen_bond_angstrom": 1.816, "share_of_its_oxygens_on_Si": 0.5, "share_of_its_oxygens_on_Hf": 0.2}, "Na": {"effective_coordination_number": 4.76, "oxygen_bond_angstrom": 2.449, "share_of_its_oxygens_on_Si": 0.6, "share_of_its_oxygens_on_Hf": 0.44}}, "Si_O_Si_bridges": 42, "oxygens_on_one_Si": 12, "O_O_bonds": 0}, "structure_from_the_learned_potentials": {"cell_angstrom": [10.5, 10.5, 29.0], "elements": "Si O Si O O O O O O Si O O O O Si Si O Si O Si O O O O Si O Si Si O O Si O O Si Si Si O O O Si O Si O O O Si Si Si Si O O O O O O O O O O O Si Si O O Si O O Si O O O O O O O Hf Hf O O Hf O O O Hf O O Hf O Hf O O Hf O Hf O O Hf Hf O O Hf O O Hf O O O O Hf Hf Hf O O O O O Hf O Hf O O O O O O O O Hf Hf O O O Hf Hf Hf O O O O O O Hf Hf O Na O O O Na O Na Na Mo O Mo O Na O Na O O", "tags": "00010100001101010001111001111001111101100101001000011001000111011110001111212111112121212121211111221211212122221112212222211211122122121222122211111111111111111", "positions_angstrom": [[9.522, 5.212, 6.528], [1.116, 10.161, 7.738], [8.882, 2.516, 6.521], [1.424, 1.178, 15.776], [2.77, 6.05, 5.695], [8.541, 2.705, 12.552], [8.828, 3.955, 5.744], [6.67, 3.954, 9.094], [2.35, 8.626, 5.813], [1.227, 9.735, 6.149], [9.039, 7.879, 12.838], [9.298, 5.302, 12.576], [7.623, 1.512, 6.254], [4.519, 8.261, 10.267], [9.323, 7.994, 6.468], [3.367, 4.56, 9.254], [2.025, 3.406, 5.433], [4.542, 7.228, 8.978], [2.175, 1.933, 7.484], [3.742, 1.232, 10.949], [8.403, 0.946, 10.662], [0.182, 1.259, 9.315], [2.881, 2.323, 11.763], [5.944, 7.46, 8.16], [6.15, 8.318, 6.78], [3.679, 10.344, 11.714], [10.1, 6.761, 12.254], [9.413, 7.862, 9.593], [2.911, 0.815, 9.609], [8.635, 5.38, 7.895], [1.447, 2.0, 6.026], [9.247, 0.04, 13.09], [5.332, 1.701, 10.78], [8.841, 9.139, 13.883], [9.415, 3.862, 11.81], [1.981, 3.656, 11.742], [1.71, 0.561, 5.306], [4.199, 3.222, 9.382], [2.375, 4.492, 13.055], [3.375, 7.465, 6.264], [9.518, 6.581, 5.685], [8.282, 1.107, 12.3], [7.717, 8.217, 6.36], [4.366, 5.771, 9.605], [3.365, 7.484, 7.889], [2.111, 4.739, 6.409], [0.374, 2.312, 16.299], [8.258, 4.146, 8.871], [6.875, 0.624, 7.42], [3.033, 4.495, 7.705], [9.944, 7.774, 7.974], [4.256, 0.528, 14.134], [0.908, 6.654, 13.167], [5.924, 9.937, 6.872], [8.842, 2.826, 8.119], [9.869, 9.409, 9.932], [4.935, 7.755, 5.808], [0.576, 4.932, 6.908], [10.242, 9.147, 5.779], [10.358, 6.967, 10.66], [9.315, 0.323, 9.444], [5.678, 2.666, 9.468], [5.98, 1.523, 8.412], [7.912, 7.64, 10.014], [4.187, 8.816, 11.819], [8.933, 4.184, 10.314], [7.335, 9.159, 14.462], [1.67, 0.915, 8.636], [10.326, 1.927, 6.149], [8.086, 10.448, 8.265], [2.182, 4.495, 10.347], [4.525, 6.041, 12.638], [8.023, 3.388, 18.452], [0.051, 9.585, 18.428], [1.549, 4.658, 23.69], [10.172, 8.305, 17.02], [8.554, 6.103, 22.16], [1.091, 3.794, 16.408], [3.39, 6.272, 17.823], [8.76, 5.452, 18.049], [3.19, 6.473, 14.973], [3.169, 9.305, 18.68], [6.797, 2.268, 21.684], [10.207, 2.371, 19.571], [1.542, 2.215, 23.627], [8.43, 6.055, 20.03], [3.298, 3.511, 23.266], [2.946, 3.824, 18.539], [6.799, 3.518, 23.27], [1.559, 1.435, 19.978], [5.052, 9.909, 23.686], [3.446, 2.222, 19.57], [10.296, 7.51, 21.669], [3.319, 7.484, 19.492], [8.578, 1.276, 20.052], [8.372, 7.594, 17.867], [1.664, 10.448, 17.65], [5.056, 10.348, 17.949], [6.802, 10.238, 21.873], [8.555, 9.915, 23.684], [6.797, 2.171, 19.557], [3.302, 4.982, 21.874], [5.008, 6.395, 20.002], [6.901, 7.298, 19.5], [10.298, 10.237, 21.863], [8.223, 4.773, 16.232], [3.297, 2.26, 21.679], [6.582, 5.9, 18.065], [5.052, 0.852, 22.164], [10.302, 8.764, 23.252], [1.55, 0.849, 22.152], [10.291, 2.264, 21.673], [3.466, 1.197, 17.806], [5.83, 8.822, 18.892], [0.218, 1.656, 17.816], [8.55, 2.222, 23.636], [5.052, 6.1, 22.163], [10.434, 4.278, 18.958], [3.303, 8.763, 23.257], [6.812, 7.516, 21.678], [3.306, 7.509, 21.674], [3.304, 10.234, 21.866], [5.046, 4.661, 23.694], [1.556, 8.935, 16.454], [1.73, 6.329, 19.823], [1.551, 7.467, 23.622], [5.069, 0.938, 19.98], [1.535, 5.169, 18.024], [7.452, 2.927, 16.455], [8.562, 7.472, 23.635], [6.801, 4.988, 21.881], [9.352, 2.387, 15.752], [8.55, 0.856, 22.158], [1.551, 6.095, 22.156], [4.885, 4.842, 18.144], [5.045, 2.218, 23.64], [5.228, 3.496, 19.606], [5.057, 7.468, 23.633], [8.551, 4.666, 23.691], [10.301, 4.982, 21.87], [5.516, 3.726, 16.664], [6.807, 8.765, 23.262], [10.297, 3.512, 23.262], [1.553, 9.909, 23.677], [10.176, 5.018, 14.933], [6.799, 0.659, 12.715], [0.047, 6.299, 17.179], [6.552, 1.272, 17.787], [6.618, 7.714, 16.173], [2.912, 8.097, 12.535], [6.72, 9.546, 10.542], [3.472, 2.438, 15.727], [5.9, 0.062, 14.352], [0.418, 3.288, 11.836], [2.95, 6.319, 13.304], [5.525, 8.838, 12.682], [6.782, 6.93, 11.932], [9.748, 8.892, 15.173], [1.913, 9.832, 14.339], [6.604, 1.515, 15.108], [5.411, 9.757, 16.076]]}, "structure_after_r2SCAN": {"cell_angstrom": [10.5, 10.5, 29.0], "elements": "Si O Si O O O O O O Si O O O O Si Si O Si O Si O O O O Si O Si Si O O Si O O Si Si Si O O O Si O Si O O O Si Si Si Si O O O O O O O O O O O Si Si O O Si O O Si O O O O O O O Hf Hf O O Hf O O O Hf O O Hf O Hf O O Hf O Hf O O Hf Hf O O Hf O O Hf O O O O Hf Hf Hf O O O O O Hf O Hf O O O O O O O O Hf Hf O O O Hf Hf Hf O O O O O O Hf Hf O Na O O O Na O Na Na Mo O Mo O Na O Na O O", "tags": "00010100001101010001111001111001111101100101001000011001000111011110001111212111112121212121211111221211212122221112212222211211122122121222122211111111111111111", "positions_angstrom": [[9.522, 5.212, 6.528], [1.116, 10.161, 7.738], [8.882, 2.516, 6.521], [2.274, 1.313, 15.434], [2.77, 6.05, 5.695], [8.599, 2.854, 12.515], [8.828, 3.955, 5.744], [6.67, 3.954, 9.094], [2.35, 8.626, 5.813], [1.227, 9.735, 6.149], [9.732, 8.1, 12.705], [9.361, 5.517, 12.436], [7.623, 1.512, 6.254], [4.517, 8.273, 10.242], [9.323, 7.994, 6.468], [3.372, 4.552, 9.244], [2.025, 3.406, 5.433], [4.542, 7.228, 8.978], [2.175, 1.933, 7.484], [3.726, 1.15, 10.934], [8.507, 1.162, 10.528], [0.22, 1.303, 9.29], [2.749, 2.19, 11.679], [5.944, 7.46, 8.16], [6.15, 8.318, 6.78], [3.686, 10.288, 11.775], [10.427, 6.787, 12.081], [9.494, 7.88, 9.585], [2.943, 0.707, 9.57], [8.635, 5.38, 7.895], [1.447, 2.0, 6.026], [9.589, 0.274, 12.868], [5.292, 1.687, 10.788], [9.372, 9.348, 13.69], [9.483, 4.017, 11.793], [2.073, 3.645, 11.725], [1.71, 0.561, 5.306], [4.21, 3.22, 9.365], [2.854, 4.391, 12.913], [3.375, 7.465, 6.264], [9.518, 6.581, 5.685], [8.491, 1.251, 12.161], [7.717, 8.217, 6.36], [4.338, 5.78, 9.628], [3.365, 7.484, 7.889], [2.111, 4.739, 6.409], [1.208, 2.416, 15.956], [8.258, 4.146, 8.871], [6.875, 0.624, 7.42], [3.033, 4.495, 7.705], [9.944, 7.774, 7.974], [4.777, 0.63, 14.099], [1.251, 6.366, 12.866], [5.924, 9.937, 6.872], [8.842, 2.826, 8.119], [9.852, 9.462, 9.919], [4.935, 7.755, 5.808], [0.576, 4.932, 6.908], [10.242, 9.147, 5.779], [10.59, 7.0, 10.481], [9.344, 0.375, 9.382], [5.678, 2.653, 9.481], [5.98, 1.523, 8.412], [8.035, 7.586, 10.101], [4.345, 8.797, 11.815], [9.031, 4.202, 10.269], [7.83, 9.124, 14.099], [1.67, 0.915, 8.636], [10.326, 1.927, 6.149], [8.086, 10.448, 8.265], [2.167, 4.439, 10.302], [4.921, 6.058, 13.045], [8.935, 3.458, 18.075], [0.936, 9.709, 18.133], [2.518, 4.756, 23.318], [10.942, 8.49, 16.725], [9.524, 6.201, 21.788], [1.907, 3.895, 16.062], [4.413, 6.427, 17.437], [9.672, 5.517, 17.707], [3.08, 6.203, 15.081], [3.981, 9.422, 18.309], [7.766, 2.365, 21.312], [11.157, 2.525, 19.217], [2.512, 2.313, 23.255], [9.344, 6.123, 19.665], [4.267, 3.608, 22.894], [3.855, 3.968, 18.13], [7.768, 3.615, 22.898], [2.493, 1.567, 19.597], [6.021, 10.007, 23.314], [4.362, 2.375, 19.191], [11.265, 7.608, 21.297], [4.348, 7.609, 19.119], [9.539, 1.389, 19.687], [9.168, 7.794, 17.588], [2.513, 10.565, 17.287], [5.873, 10.41, 17.746], [7.771, 10.335, 21.501], [9.524, 10.013, 23.312], [7.744, 2.223, 19.189], [4.271, 5.079, 21.502], [5.968, 6.375, 19.659], [7.822, 7.383, 19.148], [11.268, 10.334, 21.491], [9.087, 4.837, 15.887], [4.266, 2.358, 21.307], [7.522, 5.984, 17.7], [6.022, 0.95, 21.792], [11.271, 8.862, 22.88], [2.519, 0.947, 21.78], [11.26, 2.362, 21.301], [4.366, 1.302, 17.469], [6.439, 8.775, 18.715], [1.057, 1.754, 17.466], [9.52, 2.32, 23.264], [6.022, 6.198, 21.791], [11.386, 4.407, 18.552], [4.273, 8.86, 22.885], [7.782, 7.613, 21.306], [4.275, 7.607, 21.302], [4.273, 10.331, 21.494], [6.015, 4.759, 23.322], [2.29, 9.087, 16.048], [2.738, 6.442, 19.397], [2.521, 7.565, 23.25], [5.981, 1.024, 19.633], [2.482, 5.377, 17.55], [8.306, 2.992, 16.11], [9.531, 7.569, 23.263], [7.77, 5.086, 21.509], [10.196, 2.462, 15.369], [9.519, 0.954, 21.786], [2.52, 6.193, 21.784], [5.82, 4.944, 17.809], [6.014, 2.316, 23.268], [6.163, 3.548, 19.215], [6.026, 7.566, 23.261], [9.52, 4.764, 23.319], [11.27, 5.08, 21.498], [6.421, 3.826, 16.301], [7.776, 8.863, 22.89], [11.267, 3.609, 22.89], [2.522, 10.007, 23.305], [10.936, 4.936, 14.589], [7.056, 0.63, 12.482], [0.863, 6.485, 16.903], [7.455, 1.276, 17.463], [7.434, 7.732, 15.912], [3.194, 7.993, 12.653], [6.913, 9.527, 10.593], [4.27, 2.616, 15.438], [6.403, 0.084, 14.227], [0.499, 3.509, 12.02], [3.242, 6.216, 13.38], [5.746, 8.859, 12.546], [7.136, 7.02, 12.18], [10.274, 9.274, 15.003], [2.478, 10.095, 13.983], [7.3, 1.471, 14.88], [6.11, 9.697, 15.89]]}, "run_times": ["melt and quench of 2 cells with the learned potential PET-MAD, 64 runs (161 atoms): 1,928 to 7,036 s each on 4 vCPUs (AMD EPYC, Intel Xeon).", "r²SCAN relaxation, 127 runs (161 atoms): 103 to 718 s each on 16 vCPUs (AMD EPYC, Intel Xeon).", "HSE06 single point, 4 runs (161 atoms): 745 to 790 s each on 16 vCPUs (AMD EPYC, Intel Xeon)."]}